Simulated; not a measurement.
{"formula": "Ca5Al6O14", "space_group": "Cmc2_1", "property": "Seebeck coefficient against doping and temperature", "of": {"carriers": "holes"}, "method": {"name": "Boltzmann equation at a constant relaxation time, on HSE06's bands with spin–orbit coupling, as our own script fitted them to its levels and r²SCAN's", "program": "The DFT code and BoltzTraP2 26.3.1", "known_error": "In our only tests with gaps over 1 eV in r²SCAN, on three oxides and TiCoSb, whose gaps reach 2.2 eV, it fell short of all 14 measured coefficients, typically by a third. Our checks add no k-points between the lines that a note describes, so a value can occasionally be off by several times what they show, above all where many bands cross near an edge, as in a supercell."}, "notes": ["Each mass is that of one parabolic band with as many holes and the same conductivity or Seebeck coefficient.", "The values without an axis are for grains of all orientations side by side.", "While one sign of carrier conducts, the coefficient depends on how the relaxation time changes with energy, and not on its length. The second set of values has scattering in proportion to the density of states, which in doped crystals missed measurements by more, nearly always falling short, and sometimes had the wrong sign.", "Doping only moves the Fermi level in the static crystal's bands, which is crude at 10²¹ per cm³. Phonon drag and polarons are left out, and whether the crystal can be so doped or so heated isn't calculated.", "The remaining notes are on the crystal's structure and ground state.", "The gap in r²SCAN is typically 20 to 30% too narrow, by our tests."], "caution": "Some of these results are doubtful; see the notes after them.", "values": {"net_doping_per_cm3": [1e+18, 1e+19, 1e+20, 1e+21], "seebeck_coefficient_microvolt_per_K": {"300 K": [747, 548, 350, 151], "600 K": [817, 619, 421, 225], "900 K": [858, 660, 461, 264]}, "seebeck_coefficient_with_scattering_by_density_of_states_microvolt_per_K": {"300 K": [722, 523, 324, 124], "600 K": [795, 597, 399, 203], "900 K": [845, 647, 449, 253]}, "seebeck_coefficient_by_axis_microvolt_per_K": {"a": {"300 K": [774, 576, 378, 188], "600 K": [859, 660, 462, 267], "900 K": [897, 699, 500, 303]}, "b": {"300 K": [737, 538, 339, 134], "600 K": [794, 595, 397, 198], "900 K": [833, 635, 436, 239]}, "c": {"300 K": [755, 556, 358, 165], "600 K": [833, 635, 436, 241], "900 K": [868, 670, 472, 274]}}, "conductivity_over_relaxation_time_1e18_per_ohm_m_s": {"300 K": [0.0022, 0.022, 0.21, 1.8], "600 K": [0.0011, 0.011, 0.11, 1.0], "900 K": [0.00081, 0.0081, 0.08, 0.76]}, "conductivity_over_relaxation_time_by_axis_1e18_per_ohm_m_s": {"a": {"300 K": [0.00071, 0.0071, 0.07, 0.63], "600 K": [0.00051, 0.0051, 0.05, 0.48], "900 K": [0.00043, 0.0043, 0.043, 0.42]}, "b": {"300 K": [0.0037, 0.037, 0.36, 3.0], "600 K": [0.0017, 0.017, 0.17, 1.5], "900 K": [0.0011, 0.011, 0.11, 0.97]}, "c": {"300 K": [0.0021, 0.021, 0.2, 1.8], "600 K": [0.0012, 0.012, 0.12, 1.1], "900 K": [0.00092, 0.0092, 0.092, 0.88]}}, "fermi_level_below_the_valence_band_top_eV": {"300 K": [-0.18, -0.12, -0.06, 0.01], "600 K": [-0.41, -0.3, -0.18, -0.05], "900 K": [-0.66, -0.48, -0.31, -0.12]}, "conductivity_mass_in_electron_masses": {"300 K": [13, 13, 13, 16], "600 K": [25, 25, 25, 27], "900 K": [35, 35, 35, 37]}, "seebeck_mass_in_electron_masses": {"300 K": [7.1, 7.1, 7.0, 6.1], "600 K": [6.1, 6.1, 6.1, 5.9], "900 K": [5.6, 5.6, 5.6, 5.5]}, "highest_power_factor_over_relaxation_time_1e10_W_per_m_K2_s": {"300 K": 4.4, "600 K": 5.2, "900 K": 5.3}, "doping_at_that_power_factor_per_cm3": {"300 K": 6e+20, "600 K": 1e+21, "900 K": 1e+21}, "seebeck_coefficient_at_that_power_factor_microvolt_per_K": {"300 K": 194, "600 K": 225, "900 K": 264}, "gap_of_these_bands_eV": 5.99}, "structure": {"cell": {"a": 11.265, "b": 10.978, "c": 10.284}, "sites": [["Ca", "4a", 0, 0.0246, 0], ["Ca", "8b", 0.1417, 0.3182, 0.0423], ["Ca", "8b", 0.1586, 0.3936, 0.4917], ["Al", "4a", 0, 0.201, 0.3018], ["Al", "4a", 0, 0.4988, 0.7784], ["Al", "8b", 0.1434, 0.1459, 0.7325], ["Al", "8b", 0.2442, 0.0985, 0.2657], ["O", "4a", 0, 0.1272, 0.6737], ["O", "4a", 0, 0.1987, 0.1328], ["O", "4a", 0, 0.3544, 0.3527], ["O", "4a", 0, 0.4929, 0.1093], ["O", "8b", 0.1271, 0.4358, 0.8562], ["O", "8b", 0.1263, 0.1317, 0.3702], ["O", "8b", 0.1593, 0.1488, 0.9015], ["O", "8b", 0.2152, 0.2766, 0.6656], ["O", "8b", 0.2261, 0.0249, 0.6565]], "relaxed_in": "r²SCAN", "starting_structure": "a measured one from the Crystallography Open Database"}, "ground_state": {"method": "r²SCAN", "program": "dft", "energy_above_hull_meV_per_atom": 0, "magnetic_order": "none"}, "notes_on_the_results": {"notes": ["The holes are so heavy that they may hop rather than move in bands, which the calculation assumes.", "The bands are r²SCAN's, corrected by a fit to HSE06's own levels at 35 k-points. Near the edges the fit misses a point that is left out of it by about 1 meV, on average.", "The bands have a gap of 5.99 eV, against a gap of 4.99 eV in r²SCAN with spin–orbit coupling.", "Within 0.3 eV of their top, the valence bands have maxima at the zone-boundary point k = (1, 0, 0) (one valley), at the zone-boundary point k = (1, 0, 0.5) (one valley, 0.04 eV lower), at a point near k = (0.67, 0, 0.19) (2 valleys, 0.08 eV lower), at the zone-boundary point k = (1, 0, 0.5) (one valley, 0.11 eV lower) and further off at other points. Here k is in the reciprocal axes of the conventional cell. Valleys with a barrier of under 15 meV between them count as one. Where two bands cross, the interpolation can make the crossing look like a valley.", "The sums count the calculated bands' states within 1.2 eV of the band edges, with BoltzTraP2's limit on the Fermi function's argument (fd._FD_XMAX) set to 60. For the second set, our script finds the mean squared velocity at each energy in bins of 0.005 meV, on up to eight randomly shifted k-meshes.", "BoltzTraP2 interpolated the bands from 198 k-points that symmetry leaves distinct, and misses further points near the edges by about 2 meV. The crystal's lattice planes lie up to 10.3 Å apart, so each k-point near a band edge was put on a line of 12 across the zone, at right angles to those planes. As a check, the sums were repeated with lines of half as many, and with a Fourier series that is smoother from one line to the next, each time with other random shifts. That changes the given tables of Seebeck coefficients and conductivities by 5% or less, with a coefficient's size taken as at least 86 μV/K and at most 500.", "The highest power factor is sought among the dopings of 10¹⁷ to 10²¹ per cm³ that give the coefficient the carriers' own sign, and leave the Fermi level within 0.5 eV of the gap. At 600 and 900 K it is still rising at one of those limits."]}, "run_times": {"this_property": ["r²SCAN+SOC single point with band energies, 8 runs (50 atoms, 16 k-points): from 58 s (bands at 5 k-points) to 4.5 min (bands at 43 k-points) on 16 vCPUs, summing to 22 min.", "Gaussian-process model of a hybrid's correction to the bands, 3 runs: 2 s each on 4 vCPUs (AMD EPYC), summing to 6 s.", "HSE06+SOC single point with band energies, 5 runs (50 atoms, 8 k-points, bands at 6 k-points, light settings): 9.0 to 12 min each on 32 vCPUs (AMD EPYC), summing to 50 min.", "BoltzTraP2, band interpolation and Boltzmann transport, 3 runs (50 atoms, 66 bands): from 59 s (198 irreducible k-points) to 71 s (142 irreducible k-points) on 4 vCPUs (AMD EPYC), summing to 3.2 min.", "BoltzTraP2, band interpolation and search for valleys (50 atoms, 66 bands, 74 irreducible k-points): 3 s on 4 vCPUs (AMD EPYC).", "Together these used 33 vCPU-hours."]}}